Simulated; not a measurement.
{"material": "amorphous Al₀.₆Ta₀.₄O₁.₃₈N₀.₃₅ on GaN", "family": "amorphous insulators on GaN and silicon carbide", "design": {"channel": "GaN", "host": "Al", "guest": "Ta", "share": 0.4, "nitrogen": 0.2}, "what": "one periodic stack of amorphous Al₀.₆Ta₀.₄O₁.₃₈N₀.₃₅ and GaN(0001), with two interfaces", "formula": "Al27Ga120Ta18H18N137O69", "method": "Quenched from the melt with the learned potential PET-MAD, and partly relaxed in r²SCAN with the channel's inner planes held. The barriers use this stack's line-up, HSE06 edges for the channel, and dielectric-dependent PBE0 edges for the vibrating glass. The channel is two mirrored halves, whose backs are capped with hydrogen and face each other across a gap.", "check_against_measurements": {"summary": "Barriers for holes were compared with 18 photoemission values from three groups, mostly of simple oxides on GaN. A change of insulator within one group's values was 0.63 eV off, against 1.03 eV for predicting no change, but among the metal oxides alone it was hardly better than predicting no change. Barriers for electrons failed the same check (1.6 eV off, no better than no change), and oxynitrides, the interface's own dipole and the other properties are unchecked.", "properties": {"barrier for holes": {"bar": "missed, with an error in a change of 0.63 eV, where 0.5 was allowed and predicting no change gives 1.03", "least_change_taken_as_resolved": "0.65 eV"}}, "failed": {"barrier for electrons": "an error in a change of 1.63 eV, against a bar of 0.50 and 1.60 for predicting no change"}}, "known_limit": "Against 12 measured cases on GaN and SiC, ten of this method's conduction edges were within about 0.8 eV, as often high as low. MgO's was about 3 eV too low, and that of an oxide of Al and Ti 1.5 eV too high. So a change in the barrier for electrons between insulators was no better than predicting none.", "caveats": ["By our own rule, a cell is partly crystallised if its cations' strongest Bragg peak is over half a perfect crystal's. Glassy ones have 0.15 to 0.4 of it, and some lie between.", "The hybrid's gaps of these glasses can miss those of real films by about 2 eV either way. Silica's is 9.9 eV against a measured 8.9 (Afanas'ev and Stesmans, 2000), and MgO's barriers on GaN are 2.3 eV for holes and 0.1 for electrons, against a measured 1.2 and 2.8 (Supardan and colleagues, 2019)."], "against_photoemission": "This very pair wasn't compared. In the check's Al₂O₃ on GaN, the insulator's conduction edge over the channel's valence edge is 0.13 eV above the median of 3 series of measurements (whose values span 0.8 eV), and the barrier for holes is within 0.1 eV of the median of 2 series of measurements (whose values span 0.8 eV). In the check's Al₀.₆₄Ti₀.₃₆O₁.₆₈ on GaN, the insulator's conduction edge over the channel's valence edge is 1.55 eV above one group's measured value, and the barrier for holes is 0.66 eV above one group's measured value. Nitrogen moves the valence edge, and this design may miss by another amount.", "quench_ps": 13.8, "partly_crystallised": false, "strongest_bragg_peak_of_the_cations": 0.167, "barriers_ev": {"electrons": 1.136, "holes": 0.543}, "r2scan_gap_at_one_k_point_ev": 0.049, "largest_force_left_ev_angstrom": 0.123, "structure_from_learned_potential": {"lattice_angstrom": [[9.567, 5.524, 0.0], [-9.567, 5.524, 0.0], [0.0, 0.0, 46.18]], "sites_fractional": [["Ga", 0.0066, 0.5011, 0.6074], ["Ga", 0.1713, 0.8372, 0.605], ["Ga", 0.9971, 0.0, 0.6078], ["Ga", 0.1663, 0.3307, 0.6071], ["Ga", 0.3368, 0.6645, 0.6049], ["Ga", 0.3339, 0.1675, 0.6039], ["Ga", 0.5035, 0.5008, 0.6046], ["Ga", 0.6661, 0.8311, 0.61], ["Ga", 0.5031, 0.0022, 0.6052], ["Ga", 0.6751, 0.3384, 0.6061], ["Ga", 0.8378, 0.6682, 0.6058], ["Ga", 0.8362, 0.1681, 0.6064], ["N", 0.1707, 0.6692, 0.5939], ["N", 0.3367, 0.0018, 0.5923], ["N", 0.1652, 0.1649, 0.5935], ["N", 0.3341, 0.4954, 0.5926], ["N", 0.5019, 0.8341, 0.594], ["N", 0.5046, 0.3344, 0.593], ["N", 0.6713, 0.6677, 0.5937], ["N", 0.8298, 0.9975, 0.5942], ["N", 0.67, 0.1693, 0.5932], ["N", 0.8418, 0.5039, 0.5937], ["N", 0.0024, 0.8352, 0.5937], ["N", 0.0022, 0.3344, 0.5933], ["Ga", 0.1669, 0.6666, 0.5508], ["Ga", 0.334, 0.0001, 0.55], ["Ga", 0.1656, 0.1664, 0.5508], ["Ga", 0.3328, 0.4986, 0.5503], ["Ga", 0.5011, 0.8336, 0.5511], ["Ga", 0.501, 0.3337, 0.5503], ["Ga", 0.6676, 0.6678, 0.5509], ["Ga", 0.8323, 0.9991, 0.5515], ["Ga", 0.6675, 0.1671, 0.5507], ["Ga", 0.8348, 0.5006, 0.5508], ["Ga", 0.0001, 0.8341, 0.5508], ["Ga", 0.0001, 0.3334, 0.5509], ["N", 0.0, 0.5, 0.5375], ["N", 0.1667, 0.8333, 0.5375], ["N", 0.0, 0.0, 0.5375], ["N", 0.1667, 0.3333, 0.5375], ["N", 0.3333, 0.6667, 0.5375], ["N", 0.3333, 0.1667, 0.5375], ["N", 0.5, 0.5, 0.5375], ["N", 0.6667, 0.8333, 0.5375], ["N", 0.5, 0.0, 0.5375], ["N", 0.6667, 0.3333, 0.5375], ["N", 0.8333, 0.6667, 0.5375], ["N", 0.8333, 0.1667, 0.5375], ["Ga", 0.0, 0.5, 0.4951], ["Ga", 0.1667, 0.8333, 0.4951], ["Ga", 0.0, 0.0, 0.4951], ["Ga", 0.1667, 0.3333, 0.4951], ["Ga", 0.3333, 0.6667, 0.4951], ["Ga", 0.3333, 0.1667, 0.4951], ["Ga", 0.5, 0.5, 0.4951], ["Ga", 0.6667, 0.8333, 0.4951], ["Ga", 0.5, 0.0, 0.4951], ["Ga", 0.6667, 0.3333, 0.4951], ["Ga", 0.8333, 0.6667, 0.4951], ["Ga", 0.8333, 0.1667, 0.4951], ["N", 0.1667, 0.6667, 0.4812], ["N", 0.3333, 1.0, 0.4812], ["N", 0.1667, 0.1667, 0.4812], ["N", 0.3333, 0.5, 0.4812], ["N", 0.5, 0.8333, 0.4812], ["N", 0.5, 0.3333, 0.4812], ["N", 0.6667, 0.6667, 0.4812], ["N", 0.8333, 1.0, 0.4812], ["N", 0.6667, 0.1667, 0.4812], ["N", 0.8333, 0.5, 0.4812], ["N", 0.0, 0.8333, 0.4812], ["N", 1.0, 0.3333, 0.4812], ["Ga", 0.1667, 0.6667, 0.4389], ["Ga", 0.3333, 1.0, 0.4389], ["Ga", 0.1667, 0.1667, 0.4389], ["Ga", 0.3333, 0.5, 0.4389], ["Ga", 0.5, 0.8333, 0.4389], ["Ga", 0.5, 0.3333, 0.4389], ["Ga", 0.6667, 0.6667, 0.4389], ["Ga", 0.8333, 1.0, 0.4389], ["Ga", 0.6667, 0.1667, 0.4389], ["Ga", 0.8333, 0.5, 0.4389], ["Ga", 0.0, 0.8333, 0.4389], ["Ga", 1.0, 0.3333, 0.4389], ["N", 0.0, 0.5, 0.425], ["N", 0.1667, 0.8333, 0.425], ["N", 0.0, 0.0, 0.425], ["N", 0.1667, 0.3333, 0.425], ["N", 0.3333, 0.6667, 0.425], ["N", 0.3333, 0.1667, 0.425], ["N", 0.5, 0.5, 0.425], ["N", 0.6667, 0.8333, 0.425], ["N", 0.5, 0.0, 0.425], ["N", 0.6667, 0.3333, 0.425], ["N", 0.8333, 0.6667, 0.425], ["N", 0.8333, 0.1667, 0.425], ["Ga", 0.0, 0.5, 0.3826], ["Ga", 0.1667, 0.8333, 0.3826], ["Ga", 0.0, 0.0, 0.3826], ["Ga", 0.1667, 0.3333, 0.3826], ["Ga", 0.3333, 0.6667, 0.3826], ["Ga", 0.3333, 0.1667, 0.3826], ["Ga", 0.5, 0.5, 0.3826], ["Ga", 0.6667, 0.8333, 0.3826], ["Ga", 0.5, 0.0, 0.3826], ["Ga", 0.6667, 0.3333, 0.3826], ["Ga", 0.8333, 0.6667, 0.3826], ["Ga", 0.8333, 0.1667, 0.3826], ["N", 0.1667, 0.6667, 0.3688], ["N", 0.3333, 1.0, 0.3688], ["N", 0.1667, 0.1667, 0.3688], ["N", 0.3333, 0.5, 0.3688], ["N", 0.5, 0.8333, 0.3688], ["N", 0.5, 0.3333, 0.3688], ["N", 0.6667, 0.6667, 0.3688], ["N", 0.8333, 1.0, 0.3688], ["N", 0.6667, 0.1667, 0.3688], ["N", 0.8333, 0.5, 0.3688], ["N", 0.0, 0.8333, 0.3688], ["N", 1.0, 0.3333, 0.3688], ["H", 0.3333, 1.0, 0.3467], ["H", 0.1667, 0.1667, 0.3467], ["H", 0.3333, 0.5, 0.3467], ["H", 0.5, 0.8333, 0.3467], ["H", 0.6667, 0.6667, 0.3467], ["H", 0.6667, 0.1667, 0.3467], ["H", 0.8333, 0.5, 0.3467], ["H", 0.0, 0.8333, 0.3467], ["H", 1.0, 0.3333, 0.3467], ["Ga", 0.9988, 0.4988, 0.0007], ["Ga", 0.1725, 0.8402, 0.0006], ["Ga", 0.9994, 0.0048, 0.0025], ["Ga", 0.1714, 0.3442, 0.0002], ["Ga", 0.3369, 0.6715, 0.0035], ["Ga", 0.336, 0.1718, 0.9995], ["Ga", 0.5014, 0.5022, 0.0012], ["Ga", 0.6633, 0.8382, 0.9943], ["Ga", 0.5028, 0.0029, 0.0021], ["Ga", 0.6662, 0.3346, 0.0017], ["Ga", 0.8359, 0.672, 0.0028], ["Ga", 0.8404, 0.1722, 0.001], ["N", 0.1645, 0.6694, 0.0134], ["N", 0.3352, 0.0047, 0.0147], ["N", 0.169, 0.1733, 0.0128], ["N", 0.3371, 0.5038, 0.0152], ["N", 0.5049, 0.8384, 0.0145], ["N", 0.5008, 0.3349, 0.015], ["N", 0.6684, 0.6739, 0.0122], ["N", 0.8301, 0.0, 0.0139], ["N", 0.6717, 0.1704, 0.0136], ["N", 0.8335, 0.5034, 0.0145], ["N", 0.0044, 0.8382, 0.0143], ["N", 0.0037, 0.3379, 0.0151], ["Ga", 0.1659, 0.667, 0.0563], ["Ga", 0.3335, 0.0008, 0.0566], ["Ga", 0.1677, 0.1681, 0.056], ["Ga", 0.3336, 0.4997, 0.057], ["Ga", 0.5023, 0.8344, 0.0564], ["Ga", 0.4999, 0.3333, 0.0567], ["Ga", 0.6663, 0.6687, 0.0556], ["Ga", 0.8314, 0.9989, 0.0559], ["Ga", 0.6678, 0.1672, 0.0564], ["Ga", 0.8335, 0.5001, 0.0567], ["Ga", 0.0012, 0.8341, 0.0568], ["Ga", 0.0006, 0.3337, 0.0568], ["N", 0.0, 0.5, 0.0701], ["N", 0.1667, 0.8333, 0.0701], ["N", 0.0, 0.0, 0.0701], ["N", 0.1667, 0.3333, 0.0701], ["N", 0.3333, 0.6667, 0.0701], ["N", 0.3333, 0.1667, 0.0701], ["N", 0.5, 0.5, 0.0701], ["N", 0.6667, 0.8333, 0.0701], ["N", 0.5, 0.0, 0.0701], ["N", 0.6667, 0.3333, 0.0701], ["N", 0.8333, 0.6667, 0.0701], ["N", 0.8333, 0.1667, 0.0701], ["Ga", 0.0, 0.5, 0.1125], ["Ga", 0.1667, 0.8333, 0.1125], ["Ga", 0.0, 0.0, 0.1125], ["Ga", 0.1667, 0.3333, 0.1125], ["Ga", 0.3333, 0.6667, 0.1125], ["Ga", 0.3333, 0.1667, 0.1125], ["Ga", 0.5, 0.5, 0.1125], ["Ga", 0.6667, 0.8333, 0.1125], ["Ga", 0.5, 0.0, 0.1125], ["Ga", 0.6667, 0.3333, 0.1125], ["Ga", 0.8333, 0.6667, 0.1125], ["Ga", 0.8333, 0.1667, 0.1125], ["N", 0.1667, 0.6667, 0.1263], ["N", 0.3333, 1.0, 0.1263], ["N", 0.1667, 0.1667, 0.1263], ["N", 0.3333, 0.5, 0.1263], ["N", 0.5, 0.8333, 0.1263], ["N", 0.5, 0.3333, 0.1263], ["N", 0.6667, 0.6667, 0.1263], ["N", 0.8333, 1.0, 0.1263], ["N", 0.6667, 0.1667, 0.1263], ["N", 0.8333, 0.5, 0.1263], ["N", 0.0, 0.8333, 0.1263], ["N", 1.0, 0.3333, 0.1263], ["Ga", 0.1667, 0.6667, 0.1687], ["Ga", 0.3333, 1.0, 0.1687], ["Ga", 0.1667, 0.1667, 0.1687], ["Ga", 0.3333, 0.5, 0.1687], ["Ga", 0.5, 0.8333, 0.1687], ["Ga", 0.5, 0.3333, 0.1687], ["Ga", 0.6667, 0.6667, 0.1687], ["Ga", 0.8333, 1.0, 0.1687], ["Ga", 0.6667, 0.1667, 0.1687], ["Ga", 0.8333, 0.5, 0.1687], ["Ga", 0.0, 0.8333, 0.1687], ["Ga", 1.0, 0.3333, 0.1687], ["N", 0.0, 0.5, 0.1826], ["N", 0.1667, 0.8333, 0.1826], ["N", 0.0, 0.0, 0.1826], ["N", 0.1667, 0.3333, 0.1826], ["N", 0.3333, 0.6667, 0.1826], ["N", 0.3333, 0.1667, 0.1826], ["N", 0.5, 0.5, 0.1826], ["N", 0.6667, 0.8333, 0.1826], ["N", 0.5, 0.0, 0.1826], ["N", 0.6667, 0.3333, 0.1826], ["N", 0.8333, 0.6667, 0.1826], ["N", 0.8333, 0.1667, 0.1826], ["Ga", 0.0, 0.5, 0.225], ["Ga", 0.1667, 0.8333, 0.225], ["Ga", 0.0, 0.0, 0.225], ["Ga", 0.1667, 0.3333, 0.225], ["Ga", 0.3333, 0.6667, 0.225], ["Ga", 0.3333, 0.1667, 0.225], ["Ga", 0.5, 0.5, 0.225], ["Ga", 0.6667, 0.8333, 0.225], ["Ga", 0.5, 0.0, 0.225], ["Ga", 0.6667, 0.3333, 0.225], ["Ga", 0.8333, 0.6667, 0.225], ["Ga", 0.8333, 0.1667, 0.225], ["N", 0.1667, 0.6667, 0.2388], ["N", 0.3333, 1.0, 0.2388], ["N", 0.1667, 0.1667, 0.2388], ["N", 0.3333, 0.5, 0.2388], ["N", 0.5, 0.8333, 0.2388], ["N", 0.5, 0.3333, 0.2388], ["N", 0.6667, 0.6667, 0.2388], ["N", 0.8333, 1.0, 0.2388], ["N", 0.6667, 0.1667, 0.2388], ["N", 0.8333, 0.5, 0.2388], ["N", 0.0, 0.8333, 0.2388], ["N", 1.0, 0.3333, 0.2388], ["H", 0.3333, 1.0, 0.2609], ["H", 0.1667, 0.1667, 0.2609], ["H", 0.3333, 0.5, 0.2609], ["H", 0.5, 0.8333, 0.2609], ["H", 0.6667, 0.6667, 0.2609], ["H", 0.6667, 0.1667, 0.2609], ["H", 0.8333, 0.5, 0.2609], ["H", 0.0, 0.8333, 0.2609], ["H", 1.0, 0.3333, 0.2609], ["O", 0.7037, 0.627, 0.6977], ["N", 0.7794, 0.6838, 0.7656], ["Al", 0.6065, 0.0361, 0.8237], ["Ta", 0.7165, 0.2716, 0.7664], ["N", 0.0824, 0.0995, 0.7038], ["O", 0.8269, 0.1741, 0.647], ["Al", 0.5166, 0.1948, 0.712], ["N", 0.4865, 0.17, 0.9093], ["N", 0.5443, 0.2349, 0.7501], ["O", 0.8823, 0.682, 0.9608], ["O", 0.9763, 0.4487, 0.8474], ["O", 0.0641, 0.7118, 0.7471], ["Al", 0.7399, 0.6285, 0.8073], ["Ta", 0.3625, 0.0253, 0.9388], ["O", 0.5475, 0.8627, 0.8398], ["N", 0.5428, 0.1111, 0.8551], ["O", 0.062, 0.834, 0.6975], ["O", 0.6738, 0.482, 0.9181], ["Ta", 0.1869, 0.0165, 0.7216], ["O", 0.6689, 0.9813, 0.7921], ["Ta", 0.8325, 0.5084, 0.9415], ["Ta", 0.1791, 0.499, 0.6698], ["O", 0.2911, 0.5923, 0.7508], ["O", 0.0371, 0.2401, 0.8617], ["Ta", 0.6134, 0.3227, 0.8358], ["O", 0.4833, 0.0034, 0.9622], ["Al", 0.3941, 0.3766, 0.825], ["N", 0.746, 0.7926, 0.8167], ["O", 0.2165, 0.0006, 0.7611], ["O", 0.8841, 0.1746, 0.9618], ["Ta", 0.0567, 0.9308, 0.8755], ["O", 0.9088, 0.5362, 0.6968], ["Al", 0.457, 0.5363, 0.8846], ["Ta", 0.1904, 0.4698, 0.7806], ["O", 0.8051, 0.2432, 0.8931], ["O", 0.1024, 0.3514, 0.6978], ["O", 0.137, 0.5771, 0.8018], ["N", 0.9826, 0.9869, 0.649], ["O", 0.9957, 0.2981, 0.7981], ["Al", 0.8471, 0.0103, 0.9453], ["O", 0.2998, 0.2343, 0.733], ["O", 0.7371, 0.4272, 0.8633], ["Al", 0.4239, 0.2969, 0.762], ["O", 0.9758, 0.9766, 0.9623], ["O", 0.4436, 0.0154, 0.8033], ["O", 0.6288, 0.7857, 0.6479], ["O", 0.3468, 0.2243, 0.7968], ["Al", 0.4964, 0.6356, 0.6621], ["Ta", 0.2795, 0.0114, 0.8023], ["N", 0.6201, 0.7937, 0.742], ["N", 0.3587, 0.175, 0.9584], ["O", 0.0466, 0.5105, 0.6478], ["O", 0.3161, 0.4475, 0.8011], ["O", 0.1822, 0.877, 0.6457], ["O", 0.4496, 0.908, 0.9092], ["O", 0.8723, 0.6742, 0.6488], ["O", 0.5603, 0.3557, 0.6934], ["N", 0.4341, 0.6497, 0.9098], ["Al", 0.3528, 0.1191, 0.8743], ["O", 0.6141, 0.6583, 0.8683], ["O", 0.9053, 0.9585, 0.8647], ["O", 0.3972, 0.5822, 0.6945], ["O", 0.8943, 0.6124, 0.8079], ["Ta", 0.6054, 0.0957, 0.8912], ["N", 0.5449, 0.8537, 0.7267], ["O", 0.1425, 0.3879, 0.9087], ["O", 0.508, 0.4879, 0.6468], ["O", 0.6945, 0.2446, 0.8081], ["Ta", 0.7633, 0.5193, 0.676], ["Ta", 0.6403, 0.6316, 0.737], ["Ta", 0.6867, 0.8389, 0.8552], ["O", 0.9619, 0.467, 0.9612], ["O", 0.3368, 0.6172, 0.6445], ["Al", 0.4977, 0.3285, 0.6574], ["O", 0.1071, 0.305, 0.7533], ["Ta", 0.0783, 0.6636, 0.8314], ["O", 0.9539, 0.1203, 0.9159], ["O", 0.5033, 0.0336, 0.646], ["N", 0.6747, 0.8682, 0.9537], ["N", 0.346, 0.0481, 0.6992], ["O", 0.3303, 0.431, 0.8574], ["N", 0.6895, 0.9579, 0.8918], ["O", 0.8441, 0.4555, 0.759], ["O", 0.8155, 0.042, 0.6943], ["O", 0.4906, 0.4734, 0.962], ["O", 0.2308, 0.02, 0.8422], ["Al", 0.8746, 0.4162, 0.8791], ["O", 0.1755, 0.8784, 0.9586], ["Al", 0.8763, 0.1062, 0.8803], ["Ta", 0.7447, 0.8769, 0.7802], ["O", 0.4339, 0.2736, 0.8521], ["Al", 0.5658, 0.832, 0.9215], ["Al", 0.9393, 0.1832, 0.7676], ["O", 0.3553, 0.174, 0.6451], ["Al", 0.1701, 0.2718, 0.7216], ["N", 0.7872, 0.1656, 0.7478], ["Al", 0.0174, 0.8484, 0.6609], ["Al", 0.6741, 0.1728, 0.6595], ["Al", 0.0676, 0.6811, 0.7115], ["Al", 0.3425, 0.0167, 0.6602], ["O", 0.1418, 0.3202, 0.6476], ["O", 0.1935, 0.6717, 0.917], ["O", 0.2482, 0.9424, 0.8949], ["O", 0.7924, 0.1163, 0.8421], ["Al", 0.9218, 0.632, 0.7693], ["O", 0.9838, 0.8543, 0.9111], ["O", 0.6709, 0.3523, 0.9612], ["Ta", 0.9786, 0.1276, 0.6729], ["N", 0.6773, 0.3458, 0.6481], ["O", 0.6364, 0.1446, 0.697], ["O", 0.2297, 0.7266, 0.8566], ["Ta", 0.4971, 0.3509, 0.9353], ["Al", 0.2817, 0.7988, 0.891], ["Al", 0.0107, 0.8516, 0.9477], ["O", 0.9291, 0.5284, 0.9077], ["O", 0.3433, 0.6758, 0.9645], ["Al", 0.1969, 0.3012, 0.8816], ["O", 0.4906, 0.4736, 0.752], ["N", 0.588, 0.4578, 0.8144], ["Al", 0.6887, 0.0373, 0.7181], ["O", 0.0081, 0.7625, 0.8564], ["O", 0.1519, 0.8167, 0.8049], ["O", 0.1957, 0.1365, 0.8847], ["O", 0.9257, 0.0195, 0.7712], ["O", 0.2086, 0.657, 0.6989], ["Al", 0.3721, 0.6928, 0.7199], ["Ta", 0.2678, 0.5674, 0.9319], ["Al", 0.0277, 0.2784, 0.9377], ["O", 0.1717, 0.3811, 0.9607], ["O", 0.3919, 0.3799, 0.9064], ["Al", 0.9496, 0.2799, 0.8348]]}, "structure_after_r2scan": {"lattice_angstrom": [[9.567, 5.524, 0.0], [-9.567, 5.524, 0.0], [0.0, 0.0, 46.18]], "sites_fractional": [["Ga", 0.0044, 0.499, 0.6076], ["Ga", 0.1686, 0.8348, 0.6054], ["Ga", 0.9953, 0.9975, 0.6077], ["Ga", 0.1634, 0.3284, 0.6074], ["Ga", 0.3348, 0.6627, 0.6056], ["Ga", 0.3324, 0.1659, 0.6043], ["Ga", 0.5017, 0.4986, 0.6051], ["Ga", 0.6643, 0.8283, 0.6102], ["Ga", 0.5004, 0.9991, 0.6054], ["Ga", 0.6729, 0.336, 0.6065], ["Ga", 0.8363, 0.6654, 0.6068], ["Ga", 0.8339, 0.1659, 0.6065], ["N", 0.1693, 0.6675, 0.5941], ["N", 0.3344, 0.9998, 0.5925], ["N", 0.1638, 0.1633, 0.5937], ["N", 0.3321, 0.4937, 0.5931], ["N", 0.5001, 0.8317, 0.5941], ["N", 0.5026, 0.3326, 0.5931], ["N", 0.67, 0.6651, 0.594], ["N", 0.8281, 0.9956, 0.5943], ["N", 0.6675, 0.1665, 0.5932], ["N", 0.8398, 0.5017, 0.5939], ["N", 0.0001, 0.8327, 0.5937], ["N", 1.0, 0.3322, 0.5933], ["Ga", 0.1668, 0.6665, 0.551], ["Ga", 0.3337, 0.9998, 0.5502], ["Ga", 0.1655, 0.1663, 0.5509], ["Ga", 0.3327, 0.4985, 0.5506], ["Ga", 0.5008, 0.8332, 0.5512], ["Ga", 0.5008, 0.3336, 0.5505], ["Ga", 0.6676, 0.6675, 0.5512], ["Ga", 0.832, 0.9989, 0.5516], ["Ga", 0.6672, 0.1669, 0.5508], ["Ga", 0.8345, 0.5005, 0.551], ["Ga", 0.9996, 0.8335, 0.5509], ["Ga", 0.9999, 0.3332, 0.551], ["N", 0.0, 0.5, 0.5375], ["N", 0.1667, 0.8333, 0.5375], ["N", 0.0, 0.0, 0.5375], ["N", 0.1667, 0.3333, 0.5375], ["N", 0.3333, 0.6667, 0.5375], ["N", 0.3333, 0.1667, 0.5375], ["N", 0.5, 0.5, 0.5375], ["N", 0.6667, 0.8333, 0.5375], ["N", 0.5, 0.0, 0.5375], ["N", 0.6667, 0.3333, 0.5375], ["N", 0.8333, 0.6667, 0.5375], ["N", 0.8333, 0.1667, 0.5375], ["Ga", 0.0, 0.5, 0.4951], ["Ga", 0.1667, 0.8333, 0.4951], ["Ga", 0.0, 0.0, 0.4951], ["Ga", 0.1667, 0.3333, 0.4951], ["Ga", 0.3333, 0.6667, 0.4951], ["Ga", 0.3333, 0.1667, 0.4951], ["Ga", 0.5, 0.5, 0.4951], ["Ga", 0.6667, 0.8333, 0.4951], ["Ga", 0.5, 0.0, 0.4951], ["Ga", 0.6667, 0.3333, 0.4951], ["Ga", 0.8333, 0.6667, 0.4951], ["Ga", 0.8333, 0.1667, 0.4951], ["N", 0.1667, 0.6667, 0.4812], ["N", 0.3333, 1.0, 0.4812], ["N", 0.1667, 0.1667, 0.4812], ["N", 0.3333, 0.5, 0.4812], ["N", 0.5, 0.8333, 0.4812], ["N", 0.5, 0.3333, 0.4812], ["N", 0.6667, 0.6667, 0.4812], ["N", 0.8333, 1.0, 0.4812], ["N", 0.6667, 0.1667, 0.4812], ["N", 0.8333, 0.5, 0.4812], ["N", 0.0, 0.8333, 0.4812], ["N", 1.0, 0.3333, 0.4812], ["Ga", 0.1667, 0.6667, 0.4389], ["Ga", 0.3333, 1.0, 0.4389], ["Ga", 0.1667, 0.1667, 0.4389], ["Ga", 0.3333, 0.5, 0.4389], ["Ga", 0.5, 0.8333, 0.4389], ["Ga", 0.5, 0.3333, 0.4389], ["Ga", 0.6667, 0.6667, 0.4389], ["Ga", 0.8333, 1.0, 0.4389], ["Ga", 0.6667, 0.1667, 0.4389], ["Ga", 0.8333, 0.5, 0.4389], ["Ga", 0.0, 0.8333, 0.4389], ["Ga", 1.0, 0.3333, 0.4389], ["N", 0.0, 0.5, 0.425], ["N", 0.1667, 0.8333, 0.425], ["N", 0.0, 0.0, 0.425], ["N", 0.1667, 0.3333, 0.425], ["N", 0.3333, 0.6667, 0.425], ["N", 0.3333, 0.1667, 0.425], ["N", 0.5, 0.5, 0.425], ["N", 0.6667, 0.8333, 0.425], ["N", 0.5, 0.0, 0.425], ["N", 0.6667, 0.3333, 0.425], ["N", 0.8333, 0.6667, 0.425], ["N", 0.8333, 0.1667, 0.425], ["Ga", 0.0, 0.5, 0.3826], ["Ga", 0.1667, 0.8333, 0.3826], ["Ga", 0.0, 0.0, 0.3826], ["Ga", 0.1667, 0.3333, 0.3826], ["Ga", 0.3333, 0.6667, 0.3826], ["Ga", 0.3333, 0.1667, 0.3826], ["Ga", 0.5, 0.5, 0.3826], ["Ga", 0.6667, 0.8333, 0.3826], ["Ga", 0.5, 0.0, 0.3826], ["Ga", 0.6667, 0.3333, 0.3826], ["Ga", 0.8333, 0.6667, 0.3826], ["Ga", 0.8333, 0.1667, 0.3826], ["N", 0.1667, 0.6667, 0.3688], ["N", 0.3333, 1.0, 0.3688], ["N", 0.1667, 0.1667, 0.3688], ["N", 0.3333, 0.5, 0.3688], ["N", 0.5, 0.8333, 0.3688], ["N", 0.5, 0.3333, 0.3688], ["N", 0.6667, 0.6667, 0.3688], ["N", 0.8333, 1.0, 0.3688], ["N", 0.6667, 0.1667, 0.3688], ["N", 0.8333, 0.5, 0.3688], ["N", 0.0, 0.8333, 0.3688], ["N", 1.0, 0.3333, 0.3688], ["H", 0.3333, 1.0, 0.3467], ["H", 0.1667, 0.1667, 0.3467], ["H", 0.3333, 0.5, 0.3467], ["H", 0.5, 0.8333, 0.3467], ["H", 0.6667, 0.6667, 0.3467], ["H", 0.6667, 0.1667, 0.3467], ["H", 0.8333, 0.5, 0.3467], ["H", 0.0, 0.8333, 0.3467], ["H", 1.0, 0.3333, 0.3467], ["Ga", 0.9969, 0.4976, 0.001], ["Ga", 0.1696, 0.8383, 0.0006], ["Ga", 0.9963, 0.0021, 0.0024], ["Ga", 0.1687, 0.3413, 0.0001], ["Ga", 0.3341, 0.6687, 0.0033], ["Ga", 0.3342, 0.1695, 0.9995], ["Ga", 0.4986, 0.499, 0.0011], ["Ga", 0.6599, 0.8351, 0.9945], ["Ga", 0.5, 0.0004, 0.0018], ["Ga", 0.6644, 0.3325, 0.0016], ["Ga", 0.8335, 0.6692, 0.0028], ["Ga", 0.8385, 0.1701, 0.0008], ["N", 0.163, 0.6684, 0.0135], ["N", 0.333, 0.0025, 0.0147], ["N", 0.1665, 0.1705, 0.0127], ["N", 0.3347, 0.5012, 0.0151], ["N", 0.5017, 0.8357, 0.0144], ["N", 0.4994, 0.3327, 0.015], ["N", 0.6659, 0.671, 0.0122], ["N", 0.8276, 0.9979, 0.0139], ["N", 0.6695, 0.168, 0.0134], ["N", 0.8311, 0.5012, 0.0147], ["N", 0.0019, 0.8361, 0.0143], ["N", 0.0015, 0.3359, 0.0151], ["Ga", 0.1658, 0.667, 0.0564], ["Ga", 0.3333, 0.0006, 0.0566], ["Ga", 0.1673, 0.1678, 0.0559], ["Ga", 0.3333, 0.4994, 0.0569], ["Ga", 0.5018, 0.8341, 0.0564], ["Ga", 0.4997, 0.333, 0.0567], ["Ga", 0.6659, 0.6683, 0.0555], ["Ga", 0.8311, 0.9988, 0.0559], ["Ga", 0.6675, 0.1669, 0.0563], ["Ga", 0.833, 0.4999, 0.0568], ["Ga", 0.0008, 0.8339, 0.0569], ["Ga", 0.0003, 0.3334, 0.0568], ["N", 0.0, 0.5, 0.0701], ["N", 0.1667, 0.8333, 0.0701], ["N", 0.0, 0.0, 0.0701], ["N", 0.1667, 0.3333, 0.0701], ["N", 0.3333, 0.6667, 0.0701], ["N", 0.3333, 0.1667, 0.0701], ["N", 0.5, 0.5, 0.0701], ["N", 0.6667, 0.8333, 0.0701], ["N", 0.5, 0.0, 0.0701], ["N", 0.6667, 0.3333, 0.0701], ["N", 0.8333, 0.6667, 0.0701], ["N", 0.8333, 0.1667, 0.0701], ["Ga", 0.0, 0.5, 0.1125], ["Ga", 0.1667, 0.8333, 0.1125], ["Ga", 0.0, 0.0, 0.1125], ["Ga", 0.1667, 0.3333, 0.1125], ["Ga", 0.3333, 0.6667, 0.1125], ["Ga", 0.3333, 0.1667, 0.1125], ["Ga", 0.5, 0.5, 0.1125], ["Ga", 0.6667, 0.8333, 0.1125], ["Ga", 0.5, 0.0, 0.1125], ["Ga", 0.6667, 0.3333, 0.1125], ["Ga", 0.8333, 0.6667, 0.1125], ["Ga", 0.8333, 0.1667, 0.1125], ["N", 0.1667, 0.6667, 0.1263], ["N", 0.3333, 1.0, 0.1263], ["N", 0.1667, 0.1667, 0.1263], ["N", 0.3333, 0.5, 0.1263], ["N", 0.5, 0.8333, 0.1263], ["N", 0.5, 0.3333, 0.1263], ["N", 0.6667, 0.6667, 0.1263], ["N", 0.8333, 1.0, 0.1263], ["N", 0.6667, 0.1667, 0.1263], ["N", 0.8333, 0.5, 0.1263], ["N", 0.0, 0.8333, 0.1263], ["N", 1.0, 0.3333, 0.1263], ["Ga", 0.1667, 0.6667, 0.1687], ["Ga", 0.3333, 1.0, 0.1687], ["Ga", 0.1667, 0.1667, 0.1687], ["Ga", 0.3333, 0.5, 0.1687], ["Ga", 0.5, 0.8333, 0.1687], ["Ga", 0.5, 0.3333, 0.1687], ["Ga", 0.6667, 0.6667, 0.1687], ["Ga", 0.8333, 1.0, 0.1687], ["Ga", 0.6667, 0.1667, 0.1687], ["Ga", 0.8333, 0.5, 0.1687], ["Ga", 0.0, 0.8333, 0.1687], ["Ga", 1.0, 0.3333, 0.1687], ["N", 0.0, 0.5, 0.1826], ["N", 0.1667, 0.8333, 0.1826], ["N", 0.0, 0.0, 0.1826], ["N", 0.1667, 0.3333, 0.1826], ["N", 0.3333, 0.6667, 0.1826], ["N", 0.3333, 0.1667, 0.1826], ["N", 0.5, 0.5, 0.1826], ["N", 0.6667, 0.8333, 0.1826], ["N", 0.5, 0.0, 0.1826], ["N", 0.6667, 0.3333, 0.1826], ["N", 0.8333, 0.6667, 0.1826], ["N", 0.8333, 0.1667, 0.1826], ["Ga", 0.0, 0.5, 0.225], ["Ga", 0.1667, 0.8333, 0.225], ["Ga", 0.0, 0.0, 0.225], ["Ga", 0.1667, 0.3333, 0.225], ["Ga", 0.3333, 0.6667, 0.225], ["Ga", 0.3333, 0.1667, 0.225], ["Ga", 0.5, 0.5, 0.225], ["Ga", 0.6667, 0.8333, 0.225], ["Ga", 0.5, 0.0, 0.225], ["Ga", 0.6667, 0.3333, 0.225], ["Ga", 0.8333, 0.6667, 0.225], ["Ga", 0.8333, 0.1667, 0.225], ["N", 0.1667, 0.6667, 0.2388], ["N", 0.3333, 1.0, 0.2388], ["N", 0.1667, 0.1667, 0.2388], ["N", 0.3333, 0.5, 0.2388], ["N", 0.5, 0.8333, 0.2388], ["N", 0.5, 0.3333, 0.2388], ["N", 0.6667, 0.6667, 0.2388], ["N", 0.8333, 1.0, 0.2388], ["N", 0.6667, 0.1667, 0.2388], ["N", 0.8333, 0.5, 0.2388], ["N", 0.0, 0.8333, 0.2388], ["N", 1.0, 0.3333, 0.2388], ["H", 0.3333, 1.0, 0.2609], ["H", 0.1667, 0.1667, 0.2609], ["H", 0.3333, 0.5, 0.2609], ["H", 0.5, 0.8333, 0.2609], ["H", 0.6667, 0.6667, 0.2609], ["H", 0.6667, 0.1667, 0.2609], ["H", 0.8333, 0.5, 0.2609], ["H", 0.0, 0.8333, 0.2609], ["H", 1.0, 0.3333, 0.2609], ["O", 0.7016, 0.6211, 0.6989], ["N", 0.7689, 0.6737, 0.7658], ["Al", 0.5903, 0.023, 0.8241], ["Ta", 0.7055, 0.2569, 0.7672], ["N", 0.0825, 0.0976, 0.7025], ["O", 0.8209, 0.1678, 0.6472], ["Al", 0.5127, 0.1877, 0.7122], ["N", 0.4776, 0.1628, 0.9094], ["N", 0.5349, 0.2227, 0.7508], ["O", 0.8759, 0.677, 0.961], ["O", 0.9591, 0.4346, 0.8474], ["O", 0.0532, 0.6967, 0.7477], ["Al", 0.7271, 0.6177, 0.8065], ["Ta", 0.3547, 0.0193, 0.9388], ["O", 0.5323, 0.8502, 0.8406], ["N", 0.5251, 0.0985, 0.8555], ["O", 0.0572, 0.829, 0.6983], ["O", 0.6688, 0.4801, 0.9186], ["Ta", 0.1827, 0.0126, 0.7214], ["O", 0.656, 0.9717, 0.7929], ["Ta", 0.8279, 0.5031, 0.9414], ["Ta", 0.1738, 0.4959, 0.6702], ["O", 0.2835, 0.5835, 0.7511], ["O", 0.0222, 0.2277, 0.8612], ["Ta", 0.6005, 0.3134, 0.8358], ["O", 0.4748, 0.9956, 0.9622], ["Al", 0.3809, 0.3653, 0.8248], ["N", 0.7286, 0.7789, 0.8165], ["O", 0.2072, 0.9885, 0.7611], ["O", 0.8794, 0.1686, 0.9615], ["Ta", 0.0451, 0.9204, 0.875], ["O", 0.9087, 0.5277, 0.6977], ["Al", 0.4427, 0.5256, 0.8845], ["Ta", 0.1792, 0.4595, 0.7802], ["O", 0.7911, 0.2324, 0.8935], ["O", 0.1036, 0.3527, 0.6989], ["O", 0.1239, 0.5645, 0.802], ["N", 0.9768, 0.9804, 0.6489], ["O", 0.9803, 0.2864, 0.7979], ["Al", 0.8372, 0.0021, 0.9449], ["O", 0.2894, 0.2242, 0.7344], ["O", 0.7211, 0.4148, 0.864], ["Al", 0.4165, 0.288, 0.7626], ["O", 0.9671, 0.97, 0.9623], ["O", 0.4304, 0.0018, 0.8036], ["O", 0.6238, 0.7807, 0.6479], ["O", 0.3365, 0.2134, 0.7973], ["Al", 0.4924, 0.6313, 0.6627], ["Ta", 0.2666, 0.9988, 0.802], ["N", 0.6074, 0.7847, 0.7434], ["N", 0.3537, 0.1699, 0.9586], ["O", 0.0415, 0.5066, 0.648], ["O", 0.302, 0.4352, 0.8013], ["O", 0.1775, 0.8747, 0.6461], ["O", 0.4371, 0.897, 0.9092], ["O", 0.8706, 0.6709, 0.6492], ["O", 0.5562, 0.3492, 0.6942], ["N", 0.4223, 0.6404, 0.9099], ["Al", 0.3413, 0.1071, 0.8735], ["O", 0.6009, 0.6458, 0.8685], ["O", 0.8904, 0.945, 0.8644], ["O", 0.3989, 0.5798, 0.6956], ["O", 0.8813, 0.6005, 0.8083], ["Ta", 0.5937, 0.084, 0.891], ["N", 0.5385, 0.8488, 0.7267], ["O", 0.134, 0.3775, 0.9083], ["O", 0.503, 0.4834, 0.6473], ["O", 0.6806, 0.2306, 0.8089], ["Ta", 0.7622, 0.5117, 0.6772], ["Ta", 0.6296, 0.6225, 0.7369], ["Ta", 0.6727, 0.8246, 0.8545], ["O", 0.9602, 0.4689, 0.9618], ["O", 0.3327, 0.613, 0.6452], ["Al", 0.4954, 0.3254, 0.658], ["O", 0.0973, 0.2943, 0.7533], ["Ta", 0.065, 0.6502, 0.8313], ["O", 0.9441, 0.1097, 0.9154], ["O", 0.4983, 0.0288, 0.6462], ["N", 0.665, 0.8625, 0.9539], ["N", 0.3412, 0.0435, 0.6994], ["O", 0.3166, 0.4195, 0.8573], ["N", 0.6776, 0.9474, 0.8922], ["O", 0.8297, 0.4415, 0.7604], ["O", 0.8149, 0.0369, 0.6949], ["O", 0.4849, 0.4658, 0.9621], ["O", 0.2156, 0.0083, 0.842], ["Al", 0.8593, 0.4037, 0.879], ["O", 0.1677, 0.8741, 0.9589], ["Al", 0.8629, 0.0923, 0.8799], ["Ta", 0.7312, 0.8682, 0.78], ["O", 0.4212, 0.2634, 0.8521], ["Al", 0.5545, 0.8224, 0.9215], ["Al", 0.9305, 0.1729, 0.7673], ["O", 0.3526, 0.1714, 0.6455], ["Al", 0.1651, 0.2666, 0.7216], ["N", 0.7785, 0.1557, 0.7477], ["Al", 0.0113, 0.8421, 0.6615], ["Al", 0.6687, 0.1688, 0.6595], ["Al", 0.0636, 0.6754, 0.7119], ["Al", 0.3382, 0.0131, 0.6604], ["O", 0.131, 0.3118, 0.6479], ["O", 0.1824, 0.6642, 0.9178], ["O", 0.2376, 0.9338, 0.8946], ["O", 0.777, 0.1042, 0.843], ["Al", 0.9094, 0.6198, 0.7694], ["O", 0.9742, 0.8459, 0.9111], ["O", 0.668, 0.3458, 0.961], ["Ta", 0.9737, 0.1216, 0.672], ["N", 0.6712, 0.3392, 0.6483], ["O", 0.632, 0.1384, 0.697], ["O", 0.2138, 0.7117, 0.8573], ["Ta", 0.4919, 0.3456, 0.9348], ["Al", 0.2686, 0.7887, 0.8912], ["Al", 0.0028, 0.8457, 0.9474], ["O", 0.9198, 0.5169, 0.9074], ["O", 0.3348, 0.6656, 0.9645], ["Al", 0.1817, 0.2888, 0.8806], ["O", 0.483, 0.4637, 0.7529], ["N", 0.5747, 0.4474, 0.8146], ["Al", 0.6839, 0.0301, 0.7176], ["O", 0.9957, 0.7511, 0.8567], ["O", 0.1396, 0.8044, 0.8053], ["O", 0.1846, 0.1274, 0.8844], ["O", 0.9141, 0.009, 0.7713], ["O", 0.207, 0.6557, 0.6993], ["Al", 0.3667, 0.6867, 0.7203], ["Ta", 0.2563, 0.5582, 0.9319], ["Al", 0.0234, 0.2662, 0.9372], ["O", 0.1649, 0.3716, 0.9605], ["O", 0.3854, 0.3724, 0.9064], ["Al", 0.9334, 0.2671, 0.8344]]}, "definitions": "The barrier for holes is the channel's valence edge less the insulator's, and that for electrons is the insulator's conduction edge less the channel's. By our own rule, the glass's valence edge passes over one filled level for every 20 anions, which in oxides usually puts it 0.2 to 0.7 eV under the highest, and with nitrogen can put it further. Its conduction edge passes over up to as many empty levels that are spread over fewer than ten atoms.", "run_times": ["r²SCAN and HSE06 on the channel's crystal (4 atoms): 11 s on 16 vCPUs (Intel Xeon).", "melt, quench and vibrations of the glass with PET-MAD, 6 runs (109 atoms): 1,528 to 2,719 s each on 4 vCPUs (AMD EPYC).", "r²SCAN relaxation of the glass in the DFT code, 6 runs (109 atoms): 95 to 395 s each on 16 vCPUs (AMD EPYC).", "levels of the glass in the DFT code, once with HSE06 and twice with dielectric-dependent PBE0, 6 runs (109 atoms): 181 to 647 s each on 16 vCPUs (AMD EPYC, Intel Xeon).", "melt and quench of the insulator on the channel with PET-MAD, 10 runs (299 atoms): 1,351 to 4,237 s each on 16 vCPUs (AMD EPYC).", "r²SCAN relaxation of the stack in the DFT code, 10 runs (389 atoms): 424 to 868 s each on 16 vCPUs (AMD EPYC, Intel Xeon)."]}